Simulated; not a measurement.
{"formula": "Ta3TeBr7", "space_group": "Cm", "property": "relaxed structure and formation energy", "method": {"name": "r²SCAN+rVV10", "program": "our DFT code", "known_error": "On layered crystals in our tests, it missed measured formation enthalpies by 0.08 eV per atom and volumes by 1.9% on average. Its competing phases and elements may have used any of our builds. Put on one zero, their energies agreed within 0.13 meV per atom in nine of ten, but about one magnetic run in fifty ended in another state."}, "notes": ["A learned potential took the relaxation's first steps, and DFT finished it. No distortion of lower symmetry was looked for, except any that an order of spins or orbitals brings, so the crystal may be unstable against one.", "The values with spin–orbit coupling rest on a further run, with no atom moved. All the others leave it out.", "The hull is built from a list of measured and predicted phases of these elements, in the same method. Most of those were relaxed by a learned potential and then loosely by DFT, which in a few left the potential's cell as it was.", "In our tests the cohesive energies of 22 transition metals missed by 0.4 eV per atom on average, and a compound carries its elements' errors in proportion.", "A label such as Ta1 counts that element's sites, in the structure's order.", "The formation energy is relative to bcc Ta, trigonal Te and solid Br₂."], "caution": "Some of these results are doubtful; see the notes after them.", "values": {"formation_energy_eV_per_atom": -0.97, "energy_above_hull_meV_per_atom": 0, "cohesive_energy_eV_per_atom": 4.41, "band_gap_eV": 0.88, "gap_is_direct": true, "least_direct_gap_eV": 0.88, "density_g_per_cm3": 6.83, "volume_Å3_per_atom": 27.17, "magnetic_order": "none", "formation_energy_with_spin_orbit_eV_per_atom": -0.964, "band_gap_with_spin_orbit_eV": 0.88, "least_direct_gap_with_spin_orbit_eV": 0.88, "dimensions_of_bonding": 2, "is_polar": true, "nearest_neighbours_Å": {"Ta–Br": 2.55, "Ta–Te": 2.7}, "neighbours": {"Ta1 and Ta2": "5 Br at 2.55 to 2.83 Å, 1 Te at 2.70 Å and 2 Ta at 2.89 to 2.90 Å [TaBr₅Te octahedron, uneven bonds, angles 78 to 112°]", "Te": "3 Ta at 2.70 Å", "Br1 and Br4": "2 Ta at 2.55 to 2.56 Å (69° apart)", "Br2 and Br5": "2 Ta at 2.68 Å (105° apart)", "Br3": "3 Ta (1 at 2.82 and 2 at 2.83 Å)"}, "lowest_mixture_of_other_formulas": [{"formula": "Ta2Br5", "space_group": "Ia-3d", "share_of_atoms": 0.7, "formation_energy_eV_per_atom": -1.029, "structure_is_from": "the Materials Project"}, {"formula": "TaBr5", "space_group": "Pnma", "share_of_atoms": 0.164, "formation_energy_eV_per_atom": -1.05, "structure_is_from": "the Materials Project"}, {"formula": "TaTe2", "space_group": "C2/m", "share_of_atoms": 0.136, "formation_energy_eV_per_atom": -0.428, "structure_is_from": "the Materials Project"}], "energy_above_that_mixture_meV_per_atom": -19}, "structure": {"cell": {"a": 12.409, "b": 7.155, "c": 8.964, "beta": 131.32}, "sites": [["Ta", "2a", 0, 0, 0], ["Ta", "4b", 0.204, 0.2022, 0.0029], ["Te", "2a", 0.9869, 0, 0.687], ["Br", "2a", 0.4247, 0, 0.2594], ["Br", "2a", 0.5371, 0, 0.7972], ["Br", "2a", 0.9025, 0, 0.2085], ["Br", "4b", 0.1704, 0.2509, 0.253], ["Br", "4b", 0.2882, 0.2475, 0.796]], "relaxed_in": "r²SCAN+rVV10", "before_relaxation": {"source": "a calculated one from the Alexandria database", "space_group": "Cm", "cell": {"a": 12.53, "b": 7.232, "c": 9.488, "beta": 129.07}, "sites": [["Ta", "2a", 0, 0, 0], ["Ta", "4b", 0.203, 0.2027, 0.0005], ["Te", "2a", 0.9967, 0, 0.7094], ["Br", "2a", 0.4129, 0, 0.2345], ["Br", "2a", 0.5454, 0, 0.8136], ["Br", "2a", 0.8938, 0, 0.192], ["Br", "4b", 0.1631, 0.2493, 0.2332], ["Br", "4b", 0.2965, 0.2487, 0.8133]]}}, "repeats": [{"of": "relaxation and ground state", "report": ["VASP relaxed Ta₃TeBr₇ again in r²SCAN+rVV10, from our DFT code's structure but with its own starting spins, with VASP's own PAW files and energies of the elements. Our DFT code's values are in brackets.", "It has space group Cm, with a = 12.413 Å (12.409 Å), b = 7.157 Å (7.155 Å), c = 8.974 Å (8.964 Å), β = 131.27° (131.32°), and no atom shifted by more than 0.004 Å within the cell.", "Formation energy: −0.967 eV per atom (−0.970).", "Volume: 27.23 Å³ per atom (27.17).", "Gap: 0.88 eV (0.88)."], "run_times": {"this_calculation": ["The learned potential PET-OMat, finite-difference Hessian to precondition DFT's relaxation, 2 runs (11 atoms): 10 to 11 s each on 4 vCPUs (Intel Xeon)."]}}], "notes_on_the_results": {"notes": ["Through its 1 Te and 5 Br, each Ta shares edges with 4 Ta.", "The strongest bonds, judged by their lengths, form layers, and the shortest contact between those is Te–Br at 3.68 Å.", "Another structure of this formula, one built by analogy in space group P6_3mc, lies 1 meV per atom above the crystal, which counts as a tie, and has nearly the same volume.", "No lower state came from starting with parallel or opposed spins.", "The band gap is direct, at the zone-boundary point k = (1, 0, −0.5). Here k is in the reciprocal axes of the conventional cell.", "At its size, the gap in r²SCAN+rVV10 is typically 20 to 40% too narrow, by our tests, and can be under half the real one."]}, "run_times": {"relaxation_and_ground_state": ["The learned potential PET-MAD, first guess at the structure, which DFT may not use (11 atoms): 13 s on 4 vCPUs (Intel Xeon).", "Our DFT code, r²SCAN+rVV10 single point, 3 runs (11 atoms): from 22 s (45 k-points, light settings) to 33 s (36 k-points, spin-polarised) on 4 vCPUs (Intel Xeon), summing to 80 s.", "Our DFT code, r²SCAN+rVV10 single point, 2 runs (11 atoms): 11 s (45 k-points, spin-polarised, light settings) and 12 s (144 k-points) on 16 vCPUs (Intel Xeon).", "Our DFT code, r²SCAN+rVV10 relaxation, 2 runs (11 atoms): 15 s (144 k-points, 2 steps) and 18 s (60 k-points, 7 steps) on 16 vCPUs (Intel Xeon).", "Our DFT code, r²SCAN+rVV10 single point with band energies, 2 runs (11 atoms, 100 k-points): 7 s (bands at 33 k-points) and 23 s (bands at 133 k-points) on 16 vCPUs.", "Our DFT code, r²SCAN+rVV10+SOC single point with band energies (11 atoms, 45 k-points, bands at 10 k-points): 18 s on 16 vCPUs (Intel Xeon).", "Together these used 34 vCPU-minutes."]}}